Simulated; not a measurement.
{"step": "CH3CHCHNCH3* → CH3CCHNCH3* + H*", "face": "θ-CuAl₂(101)", "about": "Part of a network of reactions for the thermal atomic layer deposition of CuAl2 on itself. The slab was cut from the crystal at rev-vdW-DF2's lattice (a = 6.044, c = 4.870 Å), and is 6.3 Å thick, with its lowest 42% of atoms held and Al and Cu outermost. In rev-vdW-DF2 its surface energy is 20% above that of the lowest face that was tried, (001), at chemical potentials midway between those of the film's equilibria with its two neighbouring solids. In rev-vdW-DF2's tests of this slab with Cl, CO and an adatom, a finer k-mesh than the energies' moved an energy of adsorption by up to 0.03 eV (2.5%), a wider cell (where the site was the same) by 0.01 eV (1.1%), and more held layers by 0.11 eV (10.4%), where the percentages are of those energies' mean size. By rev-vdW-DF2's static energies this ending would take up more Al even at the film's Al-poor limit, so a lone fragment here binds to a face that would probably be partly covered. The film is taken to be this form of the crystal, though it may grow in another, or be amorphous.", "method": "Plane-wave PAW DFT in our DFT code. rev-vdW-DF2 made the structures and vibrations, from starts that learned potentials proposed, and r²SCAN+rVV10, optB88-vdW and RPBE are single points on those structures. optB88-vdW is close kin to rev-vdW-DF2, so their agreement shows little, and RPBE has no dispersion, so it binds large fragments too weakly. A star marks what is adsorbed. Each fragment is alone in its cell on a clean face, where a film that grows is crowded and rough. Energies are electronic, with no zero-point energy unless they say so. The slab is Al48Cu24, with its lowest 30 atoms held, in a cell of 1.41 nm² by 22.5 Å, with a dipole correction. Its k-mesh is 2×2 shifted for structures and 3×3 shifted for energies, which are extrapolated from a Gaussian smearing of 0.2 eV. Each energy had a search for lower electronic states. rev-vdW-DF2's also tested for a magnet, and the other methods have spin only where it found one. Wavenumbers are with the slab held still, so by the reduced mass the stretch of a bond to one of its atoms is too low, by up to about half where that atom is much the lighter. Reactants and products are each at their lowest found, and apart, from runs that aren't among those timed here. Atoms count as bonded within 1.22 times the sum of their covalent radii plus 0.1 Å, and hollows of different stacking aren't told apart.", "search": "The learned potential PET-MAD began 18 scans and 40 guesses with the bonds half made, and refined the lowest, which it also tried at 24 other places. Another learned potential climbed from 32 copies of the lowest tops. DFT tried 2 of the lowest paths, and a lower one may exist. Moves between sites and conformers are taken to be faster than the step. One calculator jumped between all these structures, which is the likely cause of any warning on its trajectory's energy.", "known_errors": ["Against 15 barriers of small molecules on Ru, Rh, Ir and NiAl, derived from measurements (three are those of functionals that match molecular beams, one of them RPBE), the mean absolute error was 0.41 eV (46% of the mean size) in rev-vdW-DF2, 0.50 (55%) in r²SCAN+rVV10, 0.35 (39%) in optB88-vdW and 0.16 (18%) in RPBE. On average rev-vdW-DF2 put the 7 from the gas 0.56 eV (77%) too low, the 5 splittings on the surface 0.29 eV (31%) too low and the 3 recombinations 0.28 eV (22%) too high. In rev-vdW-DF2, 29 differences between them of over 0.2 eV (0.87 on average) were 58% off, and 86% had the right sign. So rev-vdW-DF2 missed our pass mark (0.2 eV and 25%, with differences under 50% off and 85% right in sign). RPBE met it. Trends between faces are barely tested. No measured case had a halogen, a precursor or a large ligand, or was on Mo or a silicide.", "A random 162 steps were searched again on PET-MAD alone, about three times as hard and from another seed. In rev-vdW-DF2 its top was over 0.1 eV lower (about 14% of a typical barrier) in 24, and that much higher in 11. Only 10 of the lower ones were converged saddles that lead to the products, and those were at most 0.5 eV lower.", "As a test of the program alone, VASP made r²SCAN+rVV10 single points on the same structures for 1099 steps of smaller fragments without spin. Its barriers differed from our DFT code's by a mean 0.004 eV (0.6% of their mean size), and by at most 0.03."], "outcome": "The top is a saddle that was converged on DFT's forces, with a negative curvature along its mode. DFT relaxations from its two sides gave the structures before and after it. Those could stop at 0.05 eV/Å, so either may be a shelf and no true minimum.", "top_above_the_reactants_eV": {"rev-vdW-DF2": 0.95, "r²SCAN+rVV10": 0.87, "optB88-vdW": 1.01, "RPBE": 1.13, "range": "0.26 eV, 26% of their mean size (0.14 eV without RPBE)"}, "reaction_energy_eV": {"rev-vdW-DF2": 0.12, "r²SCAN+rVV10": -0.01, "optB88-vdW": 0.16, "RPBE": 0.21, "range": "0.22 eV, 176% of their mean size (0.17 eV without RPBE)", "signs": "too near zero to tell"}, "rates": {"about": "By transition-state theory, at kT/h over the highest in free energy of the top and the two sides, with no tunnelling, diffusion or count of equivalent paths. Where two fragments meet, a constant is per site, and is to be multiplied by both coverages. The adsorbate's atoms vibrate harmonically on a rigid slab, with imaginary modes and those under 50 cm⁻¹ raised to that, which understates the entropy of what is loosely bound.", "°C": [200, 300, 400], "forward": {"rev-vdW-DF2_zero_point_change_to_the_top_eV": -0.17, "rev-vdW-DF2_prefactor_over_the_top_at_300_°C_per_s": "4.3e+12", "log10_rate_constant_per_s": {"rev-vdW-DF2": [4.3, 5.8, 6.8], "r²SCAN+rVV10": [5.1, 6.5, 7.4], "optB88-vdW": [3.6, 5.2, 6.4], "RPBE": [2.3, 4.2, 5.5], "range": [2.8, 2.3, 1.9], "range_without_RPBE": [1.5, 1.3, 1.0]}}, "backward": {"rev-vdW-DF2_zero_point_change_to_the_top_eV": -0.04, "rev-vdW-DF2_prefactor_over_the_top_at_300_°C_per_s": "1.5e+13", "log10_rate_constant_per_s": {"rev-vdW-DF2": [4.7, 6.2, 7.3], "r²SCAN+rVV10": [4.2, 5.8, 6.9], "optB88-vdW": [4.5, 6.0, 7.1], "RPBE": [3.7, 5.4, 6.6], "range": [1.0, 0.8, 0.7], "range_without_RPBE": [0.5, 0.4, 0.4]}}}, "in_rev-vdW-DF2": {"apart": {"CH3CHCHNCH3*": "N to 1 Al and 1 Cu", "CH3CCHNCH3*": "C to 1 Al and 1 Cu; N to 1 Al", "H*": "H to 1 Al and 1 Cu"}, "along_the_path": {"before": {"eV_against_the_top_on_the_structures_mesh": -0.66, "parting_C5–H6_Å": 1.11, "bonded": "C to 1 Al; N to 1 Al"}, "top": {"eV_against_the_top_on_the_structures_mesh": 0.0, "parting_C5–H6_Å": 1.61, "bonded": "C to 1 Al and 1 Cu; H to 1 Cu; N to 1 Al"}, "after": {"eV_against_the_top_on_the_structures_mesh": -0.54, "parting_C5–H6_Å": 2.6, "bonded": "C to 1 Al and 1 Cu; H to 1 Al and 1 Cu; N to 1 Al"}}, "at_the_top": {"bonds_to_the_slab_Å": {"C5–Al(s)": [2.11], "C5–Cu(s)": [2.25], "H6–Cu(s)": [1.62], "N9–Al(s)": [1.9]}, "own_bonds_Å": {"C1–C5": 1.53, "C5–C7": 1.41, "C7–N9": 1.34, "N9–C10": 1.47}, "bader_charge_e": -1.39, "bader_charges_e": {"C1": 0.01, "C5": -0.62, "C7": 0.49, "N9": -1.39, "C10": 0.31}, "work_function_eV": {"clean": 4.6, "with_it": 4.03}, "d_band_centre_of_the_bonded_atoms_when_clean_eV": -3.3, "largest_move_of_a_slab_atom_Å": 0.2, "wavenumbers_cm-1": "1047i 56 75 118 138 183 204 215 235 313 327 422 513 553 696 875 936 980 1003 1059 1084 1127 1246 1316 1351 1386 1411 1424 1428 1443 1480 1520 2889 2907 2945 2953 2972 2976 2999", "structure_Å": "C1 0.00 0.00 2.13; H2 -0.56 0.75 1.54; H3 0.95 0.48 2.40; H4 -0.58 -0.19 3.06; C5 0.25 -1.28 1.33; H6 -1.33 -1.45 1.10; C7 0.92 -2.29 2.05; H8 1.28 -2.04 3.06; N9 1.19 -3.53 1.64; C10 2.05 -4.34 2.50; H11 3.10 -4.00 2.45; H12 1.71 -4.29 3.55; H13 2.03 -5.39 2.18; Al(s) 1.07 -0.69 -0.52; Cu(s) -1.00 -2.23 -0.28; Al(s) 0.65 -4.12 -0.09"}}, "doubts": ["Some of these results are doubtful; see the notes after them."], "notes_on_the_results": {"doubts": ["CH3CCHNCH3* moves an atom of the slab by 0.83 Å, so it doesn't simply lie on the face as that was cut."]}, "run_times": ["a search for a fragment's poses with the learned potential PET-MAD (85 atoms): 701 s on 16 vCPUs (AMD EPYC).", "a search for a step's saddles with the learned potential PET-MAD (85 atoms): 1,078 s on 16 vCPUs (AMD EPYC).", "rev-vdW-DF2 search for a saddle and its ends in our DFT code, with the learned potential PET-MAD choosing the steps (85 atoms): 368 s on 16 vCPUs (AMD EPYC).", "rev-vdW-DF2 relaxation of a slab in our DFT code (72 atoms): 53 s on 16 vCPUs (Intel Xeon).", "rev-vdW-DF2 single point on a slab in our DFT code, with a search for lower electronic states, 3 runs (72 to 85 atoms): 18 to 276 s each on 16 vCPUs (AMD EPYC, Intel Xeon).", "r²SCAN+rVV10 single point on a slab in our DFT code, with a search for lower electronic states, 2 runs (72 to 85 atoms): 152 to 417 s each on 16 vCPUs (Intel Xeon).", "optB88-vdW single point on a slab in our DFT code, with a search for lower electronic states, 2 runs (72 to 85 atoms): 28 to 63 s each on 16 vCPUs (AMD EPYC, Intel Xeon).", "RPBE single point on a slab in our DFT code, with a search for lower electronic states, 2 runs (72 to 85 atoms): 21 to 28 s each on 16 vCPUs (AMD EPYC).", "searches for saddles and their ends with a learned potential, and not DFT (85 atoms): 28 s on one shared H100.", "rev-vdW-DF2 force constants of an adsorbate by finite differences in our DFT code, 3 runs (85 atoms): 248 to 1,122 s each on 16 vCPUs (AMD EPYC, Intel Xeon)."]}